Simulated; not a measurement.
{"formula": "CeAsS", "space_group": "Pnma", "property": "magnetic moments under pressure", "method": {"name": "r²SCAN, from cells of slightly less and more volume with the shape and atoms relaxed, at 0 K", "program": "dft", "known_error": "In our tests of r²SCAN on three strongly magnetic metals, the net moment's fall with pressure was within 12% of the measured one in two of them, but three times too small in YFe₂, and in 29 crystals whose d ln m/d ln V was 1 or more, another meta-GGA found no magnetic order in half, and typically differed by a factor of two in the rest."}, "notes": ["The remaining notes are on the crystal's structure and ground state.", "r²SCAN leaves the 4f electron of trivalent Ce at the Fermi level, which can make an insulator a metal. A partly filled 4f shell has several states in r²SCAN, and a calculation can end in one that is up to 0.1 eV per atom above the lowest.", "r²SCAN can give a metal moments that are too large, or that the real one lacks, and can choose the wrong order."], "caution": "The crystal's structure or ground state is in some doubt; see the notes after the results.", "structure": {"cell": {"a": 17.456, "b": 3.956, "c": 4.002}, "sites": [["Ce", "4c", 0.146, 0.25, 0.2356], ["As", "4c", 0.0025, 0.25, 0.703], ["S", "4c", 0.3146, 0.25, 0.2351]], "relaxed_in": "r²SCAN", "starting_structure": "a calculated one from the Materials Project"}, "values": {"log_moment_slope_with_log_volume": 0.74, "hydrostatic_bulk_modulus_GPa": 68.1}, "ground_state": {"method": "r²SCAN", "program": "dft", "energy_above_hull_meV_per_atom": 0, "magnetic_order": "antiferromagnetic", "kind_of_order_is_decided_in_this_method": false}, "notes_on_the_results": {"notes": ["With 2% less and more volume (steps of 0.02 in ln V), and the shape and atoms relaxed, in the same magnetic order, the pressure changes by +1.41 and −1.32 GPa, which is a bulk modulus of 68.1 GPa. Each 1% of volume changes a by 0.40%, b by 0.23% and c by 0.38%.", "The integral of the spin density's size, which is 0.35 μB per atom, changes by −1.59% when squeezed and by +1.36% when stretched, so d ln m/d ln V is 0.74.", "The remaining notes are on the crystal's structure and ground state.", "The magnetic order is undecided, since the states that were compared may fill their orbitals differently."]}, "run_times": {"this_property": ["r²SCAN relaxation in a fixed cell, 3 runs (24 atoms, 180 k-points, spin-polarised): from 7.5 min (3 steps) to 11 min (5 steps) on 16 vCPUs (AMD EPYC), summing to 28 min.", "r²SCAN relaxation in a fixed cell, 4 runs (24 atoms, 180 k-points, spin-polarised): from 21 min (4 steps) to 33 min (6 steps) on 32 vCPUs (AMD EPYC), summing to 1.7 h.", "r²SCAN relaxation in a fixed cell, stopped by an error (24 atoms, 180 k-points, spin-polarised): 5.6 min on 16 vCPUs (AMD EPYC).", "r²SCAN relaxation in a fixed cell, with its SCF unconverged, 3 runs (24 atoms, 180 k-points, spin-polarised): 5.2 to 9.2 min each on 16 vCPUs (AMD EPYC), summing to 22 min.", "Together these used 68 vCPU-hours."]}}